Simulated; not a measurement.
{"formula": "NbO2", "space_group": "I4_1/a", "property": "elastic stiffness", "method": {"name": "r²SCAN, from the stresses under strains of about 1% with the atoms relaxed, at 0 K", "program": "dft", "known_error": "In our tests of r²SCAN on semiconductors and insulators without moments, the bulk modulus was typically 6% from the measured one (167 crystals), and the shear modulus 4%, mostly too high (57)."}, "notes": ["The constants are the independent ones, in Voigt's notation, with x along a and y in the plane of a and b.", "The first three moduli are a polycrystal's, as Hill's means of Reuss's and Voigt's bounds, and they give the sound speeds and the Debye temperature. The hydrostatic bulk modulus is a single crystal's, in the limit of zero pressure. The minimum conductivity is Cahill's estimate of what vibrations alone would carry in the same solid fully disordered, at high temperature, and isn't the crystal's.", "An elastically stable crystal can still have unstable vibrations."], "structure": {"origin_choice": 2, "cell": {"a": 13.728, "c": 5.99}, "sites": [["Nb", "16f", 0.1139, 0.1244, 0.4736], ["Nb", "16f", 0.1251, 0.3845, 0.2206], ["O", "16f", 0.0127, 0.3742, 0.9897], ["O", "16f", 0.0259, 0.3757, 0.5032], ["O", "16f", 0.1251, 0.0129, 0.2572], ["O", "16f", 0.125, 0.0238, 0.7486]], "relaxed_in": "r²SCAN", "starting_structure": "a measured one from the Crystallography Open Database"}, "values": {"bulk_modulus_GPa": 237, "shear_modulus_GPa": 91.1, "young_modulus_GPa": 242, "poisson_ratio": 0.33, "elastically_stable": true, "elastic_constants_GPa": {"C11": 395, "C12": 125, "C13": 175, "C33": 391, "C44": 91.6, "C66": 55.8, "C16": -0.3}, "density_g_per_cm3": 5.88, "hydrostatic_bulk_modulus_GPa": 236, "bulk_modulus_bounds_GPa": [236, 237], "shear_modulus_bounds_GPa": [87.4, 94.8], "universal_anisotropy_index": 0.43, "bulk_over_shear_modulus": 2.6, "young_moduli_along_x_y_z_GPa": [310, 310, 273], "linear_compressibilities_along_x_y_z_per_TPa": [1.52, 1.52, 1.19], "longitudinal_sound_speed_km_per_s": 7.81, "transverse_sound_speed_km_per_s": 3.94, "mean_sound_speed_km_per_s": 4.41, "debye_temperature_K": 578, "minimum_lattice_thermal_conductivity_W_per_m_K": 1.7}, "measured": ["The measured Debye temperature is 591 K, from room-temperature elastic constants, on a single crystal (Boyle et al., Physical Review B, 1976).", "Measured: C11 433 GPa (low-temperature phase (distorted rutile), single crystal, low temperature).", "Measured: C11 433 GPa (295 K, ultrasonic velocities).", "Measured: C12 93 GPa (low-temperature phase (distorted rutile), at low temperature).", "Measured: C12 93 GPa (single crystal, 293 K).", "Measured: C12 93 GPa (low-temperature phase (distorted rutile), single crystal, low temperature).", "Measured: C13 171 GPa (low-temperature phase (distorted rutile), at low temperature).", "Measured: C13 171 GPa (single crystal, 293 K).", "Measured: C33 388 GPa (295 K, ultrasonic velocities).", "Measured: C33 388 GPa (single crystal, 293 K).", "Measured: C44 94 GPa (low-temperature phase (distorted rutile), single crystal, low temperature).", "Measured: C44 94 GPa (low-temperature phase (distorted rutile), at low temperature).", "Measured: C44 94 GPa (single crystal, 293 K).", "Measured: C66 57 GPa (295 K, ultrasonic velocities).", "Measured: C66 57 GPa (single crystal, 293 K).", "Measured: Debye temperature 597.1 K (tetragonal, 298 K, from elastic constants, Hill average from single-crystal constants, ultrasonic pulse).", "Measured: Debye temperature 596 K (low-temperature phase (distorted rutile), from elastic constants).", "Measured: Debye temperature 594.8 K (tetragonal, 296 K, from elastic constants, Hill average of measured single-crystal constants).", "Measured: Poisson's ratio 0.319 (tetragonal, 296 K, Hill average from single-crystal constants, ultrasonic pulse).", "Measured: bulk modulus 235.42 GPa (tetragonal, 296 K, adiabatic, Hill average from single-crystal constants, ultrasonic pulse).", "Measured: bulk modulus 236 GPa (distorted rutile (alpha), single crystal, ultrasonic measurements).", "Measured: bulk modulus 230 GPa (distorted rutile (alpha), powder, equation of state from x-ray diffraction).", "Measured: density 5.9 g/cm³ (single crystal, 293 K).", "Measured: density 5.9 g/cm³ (X-ray).", "Measured: longitudinal speed of sound 7.832 km/s (tetragonal, 296 K, Hill average from single-crystal constants, ultrasonic pulse).", "Measured: shear modulus 97.7 GPa (tetragonal, 298 K, Hill average from single-crystal constants, ultrasonic pulse).", "Measured: shear modulus 97.19 GPa (tetragonal, 296 K, Hill average from single-crystal constants, ultrasonic pulse).", "Measured: transverse speed of sound 4.041 km/s (tetragonal, 296 K, Hill average from single-crystal constants, ultrasonic pulse).", "Measured: transverse speed of sound 4.069 km/s (tetragonal, 298 K, Hill average from single-crystal constants, ultrasonic pulse)."], "ground_state": {"method": "r²SCAN", "program": "dft", "energy_above_hull_meV_per_atom": 0, "magnetic_order": "none"}, "notes_on_the_results": {"notes": ["The remaining notes are on the crystal's structure and ground state.", "At its size, the gap in r²SCAN is typically 20 to 40% too narrow, by our tests, and can be under half the real one."]}, "run_times": {"this_property": ["r²SCAN relaxation in a fixed cell for the elastic constants, 5 runs (48 atoms, 160 k-points): from 2.2 min (2 steps) to 13 min (8 steps) on 16 vCPUs, summing to 49 min."]}}